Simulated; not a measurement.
{"formula": "CaZr2H7", "space_group": "I4mm", "property": "relaxed structure and formation energy", "method": {"name": "r²SCAN", "program": "dft", "known_error": "On compounds other than oxides and halides in our tests, it missed measured formation enthalpies by 0.06 eV per atom and volumes by 1.6% on average. Its competing phases and elements may have used any of our builds. Put on one zero, their energies agreed within 0.13 meV per atom in nine of ten, but about one magnetic run in fifty ended in another state."}, "notes": ["A learned potential took the relaxation's first steps, and DFT finished it. No distortion of lower symmetry was looked for, except any that an order of spins or orbitals brings, so the crystal may be unstable against one.", "The hull is built from a list of measured and predicted phases of these elements, in the same method. Most of those were relaxed by a learned potential and then loosely by DFT, which in a few left the potential's cell as it was.", "In our tests the cohesive energies of 22 transition metals missed by 0.4 eV per atom on average, and a compound carries its elements' errors in proportion.", "The states at the Fermi level are averaged over about 0.1 eV.", "The formation energy leaves out zero-point energy, which matters with so much hydrogen.", "A label such as Zr1 counts that element's sites, in the structure's order.", "The formation energy is relative to fcc Ca, ω-Zr (lower in r²SCAN than its usual form) and H₂ molecules.", "Our list of phases has no other structure of this formula, so none was compared."], "structure": {"cell": {"a": 3.437, "c": 15.404}, "sites": [["Ca", "2a", 0, 0, 0], ["Zr", "2a", 0, 0, 0.3246], ["Zr", "2a", 0, 0, 0.6659], ["H", "2a", 0, 0, 0.5279], ["H", "4b", 0, 0.5, 0.1023], ["H", "4b", 0, 0.5, 0.2474], ["H", "4b", 0, 0.5, 0.3997]], "relaxed_in": "r²SCAN", "before_relaxation": {"source": "a guess, made by putting other elements into another crystal's structure, and relaxing or resizing it with learned potentials", "space_group": "I4mm", "cell": {"a": 3.49, "c": 15.058}, "sites": [["Ca", "2a", 0, 0, 0], ["Zr", "2a", 0, 0, 0.3271], ["Zr", "2a", 0, 0, 0.666], ["H", "2a", 0, 0, 0.5212], ["H", "4b", 0, 0.5, 0.1024], ["H", "4b", 0, 0.5, 0.248], ["H", "4b", 0, 0.5, 0.3988]]}}, "values": {"formation_energy_eV_per_atom": -0.613, "energy_above_hull_meV_per_atom": 0, "cohesive_energy_eV_per_atom": 3.59, "band_gap_eV": 0.0, "states_at_fermi_level_per_eV_per_atom": 0.06, "unenhanced_sommerfeld_coefficient_mJ_per_K2_per_mol_of_atoms": 0.14, "density_g_per_cm3": 4.19, "volume_Å3_per_atom": 9.1, "magnetic_order": "none", "dimensions_of_bonding": 3, "is_polar": true, "nearest_neighbours_Å": {"Zr–H": 1.98, "H–H": 2.07, "Ca–H": 2.31}, "neighbours": {"Ca": "12 H (4 at 2.31, 4 at 2.33 and 4 at 2.47 Å) [CaH₁₂ cuboctahedron]", "Zr1": "8 H (4 at 2.07 and 4 at 2.09 Å) [ZrH₈ cube]", "Zr2": "9 H (4 at 1.98 and 5 at 2.13 Å)", "H1": "4 H at 2.07 Å, 1 Zr at 2.13 Å and 4 Ca at 2.47 Å", "H2 and H4": "2 Zr at 1.98 to 2.07 Å (112 to 121° apart) and 2 Ca at 2.31 to 2.33 Å", "H3": "4 Zr (2 at 2.09 and 2 at 2.13 Å)"}, "shortest_distances_of_other_pairs_Å": {"Ca–Ca": 3.44, "Zr–Zr": 3.44, "Ca–Zr": 3.53}, "lowest_mixture_of_other_formulas": [{"formula": "ZrH2", "space_group": "I4/mmm", "share_of_atoms": 0.6, "formation_energy_eV_per_atom": -0.633, "structure_is_from": "the Materials Project"}, {"formula": "CaH2", "space_group": "Pnma", "share_of_atoms": 0.3, "formation_energy_eV_per_atom": -0.673, "structure_is_from": "the Materials Project"}, {"formula": "H2", "share_of_atoms": 0.1}], "energy_above_that_mixture_meV_per_atom": -32}, "notes_on_the_results": {"notes": ["Through its 12 H, Ca shares faces with 4 Ca and 4 Zr, edges with 4 Zr, and corners with 4 Ca. Through its 8 H, Zr1 shares edges with 4 Ca and 8 Zr. Through its 9 H, Zr2 shares faces with 4 Ca, and edges with 8 Zr.", "The relaxed crystal is itself among the listed phases, one built by analogy with a form of CaSc₂H₇.", "No lower state came from starting with parallel or opposed spins."]}, "run_times": {"relaxation_and_ground_state": ["The learned potential PET-MAD, first guess at the structure, which DFT may not use (10 atoms): 13 s on 4 vCPUs (AMD EPYC).", "r²SCAN single point, 8 runs: from 8 s (10 atoms, 392 k-points, light settings) to 31 s (20 atoms, 196 k-points, spin-polarised, light settings) on 4 vCPUs (Intel Xeon), summing to 1.9 min.", "r²SCAN single point, 2 runs (20 atoms, spin-polarised, light settings): 15 s (200 k-points) and 24 s (288 k-points) on 16 vCPUs (Intel Xeon).", "r²SCAN relaxation (10 atoms, 512 k-points, 7 steps): 10 s on 16 vCPUs (Intel Xeon).", "r²SCAN single point with band energies (10 atoms, 512 k-points, bands at 223 k-points): 8 s on 16 vCPUs (Intel Xeon).", "Together these used 24 vCPU-minutes."]}}